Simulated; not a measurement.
{"formula": "Bi2Ga4O9", "space_group": "Pbam", "property": "surface energy and band edges", "of": {"face": "(0 1 0)", "termination": "Bi (out of BiGa), with 2 O at 0.30 Å, Ga (out of BiGa) at 1.38 Å, O at 1.97 Å, O at 2.17 Å, Ga2O at 2.74 Å, O at 3.31 Å, O at 3.51 Å, BiGa at 4.13 Å, 2 O at 4.46 Å, 2 O at 5.17 Å, BiGa at 5.51 Å and O at 6.13 Å beneath it as cut"}, "method": {"name": "r²SCAN on a slab, with HSE06 for the band edges that are marked so", "program": "dft", "known_error": "In our tests on ten faces, ionisation energies were on average 0.4 eV off in HSE06 and 0.8 in r²SCAN, and up to 1.1 and 1.7 too low (MgO), and seven faces' affinities 0.3 and 0.4 eV off on average, and up to 0.9 and 1.2; the surface energy is untested."}, "notes": ["The band edges are the crystal's own, and leave out the face's states in the gap.", "The cut isn't flat, but goes round some atoms.", "The slab is bare and stoichiometric. A learned potential (PET-OMat) chose its cut and starting positions, from which r²SCAN relaxed it, with its middle held. A reconstruction may have been missed.", "The remaining notes are on the crystal's structure and ground state.", "With spin–orbit coupling a gap in r²SCAN is usually too narrow, so it needn't be nearer the real one than the gap without."], "caution": "Some of these results are doubtful; see the notes after them.", "values": {"surface_energy_J_per_m2": 0.77, "ionisation_energy_eV": 6.24, "electron_affinity_eV": 2.82, "ionisation_energy_hse06_eV": 6.79, "electron_affinity_hse06_eV": 2.55, "gap_at_face_eV": 3.08, "filled_surface_states_above_valence_top_eV": 0.35, "tensile_surface_stress_averaged_over_directions_N_per_m": 1.4, "outer_atoms_move_out_from_slab_middle_A": {"Bi": -0.09}}, "structure": {"cell": {"a": 7.965, "b": 8.311, "c": 5.906}, "sites": [["Bi", "4g", 0.1748, 0.3297, 0], ["Ga", "4e", 0, 0, 0.2582], ["Ga", "4h", 0.1492, 0.6632, 0.5], ["O", "2d", 0, 0.5, 0.5], ["O", "4g", 0.1473, 0.0685, 0], ["O", "4h", 0.1321, 0.0927, 0.5], ["O", "8i", 0.1301, 0.7929, 0.2433]], "relaxed_in": "r²SCAN", "starting_structure": "a calculated one from the Materials Project", "slab": {"atoms": 90, "thickness_A": 24.9, "surface_cell": {"a": 5.91, "b": 7.96, "gamma": 90.0}}}, "ground_state": {"method": "r²SCAN", "program": "dft", "energy_above_hull_meV_per_atom": 0, "magnetic_order": "none"}, "notes_on_the_results": {"notes": ["Relaxed in a learned potential, the crystal itself gains a little by distorting, which may have lowered this surface energy by up to 0.04 J/m².", "The cut breaks 8.5 Ga–O (2.01 Å) and 4.3 Bi–O (2.44 Å) bonds per nm², besides 8.5 Bi–O (3.00 Å) contacts, for the two new faces together.", "The values leave out spin–orbit coupling, which takes the crystal's gap from 3.43 to 3.27 eV, and can move both band edges.", "The remaining notes are on the crystal's structure and ground state.", "The crystal's relaxation began in space group Pnma with 60 atoms in the primitive cell, and ended within 0.03 Å of the higher symmetry of space group Pbam.", "The ground state's band edges weren't searched for again with spin–orbit coupling, so its gap with that may be too wide.", "Without spin–orbit coupling, a wide gap in r²SCAN of an oxide of Bi is typically within about 10% of the measured edge of absorption."]}, "run_times": {"this_property": ["The learned potential PET-OMat, first guess at the structure, which DFT may not use (30 atoms): 8 s on 4 vCPUs (Intel Xeon).", "The learned potential PET-OMat, screening and relaxations of candidate slabs, 3 runs (at most 128 atoms): from 4.4 min (1 face) to 16 min (13 faces) on 16 vCPUs (AMD EPYC), summing to 25 min.", "r²SCAN relaxation in a fixed cell, 6 runs (cell with vacuum): from 24 s (60 atoms, 6 k-points, 6 steps) to 55 s (90 atoms, 6 k-points, 7 steps) on 16 vCPUs (AMD EPYC), summing to 3.9 min.", "r²SCAN single point, 7 runs (cell with vacuum): from 12 s (60 atoms, 4 k-points) to 43 s (90 atoms, 12 k-points) on 16 vCPUs (AMD EPYC), summing to 2.9 min.", "r²SCAN single point, 5 runs: from 17 s (30 atoms, 36 k-points) to 51 s (60 atoms, 6 k-points, cell with vacuum) on 4 vCPUs (AMD EPYC), summing to 2.6 min.", "r²SCAN single point with band energies, 3 runs (90 atoms, cell with vacuum): from 51 s (9 k-points, bands at 16 k-points) to 2.0 min (12 k-points, bands at 22 k-points) on 16 vCPUs (AMD EPYC), summing to 4.6 min.", "r²SCAN single point with band energies, 2 runs (30 atoms, bands at 1 k-point): 14 s (16 k-points) and 16 s (24 k-points) on 4 vCPUs (AMD EPYC).", "HSE06 single point with band energies (30 atoms, 16 k-points, bands at 2 k-points): 26 s on 16 vCPUs (AMD EPYC).", "HSE06 single point, 3 runs (60 atoms, cell with vacuum): from 81 s (4 k-points) to 1.8 min (6 k-points) on 16 vCPUs (AMD EPYC), summing to 4.9 min.", "Together these used 11 vCPU-hours.", "These runs were for 3 cuts of its faces together."]}}